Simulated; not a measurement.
{"formula": "MgSe", "space_group": "P6_3/m", "property": "orbital make-up of the electronic states", "method": {"name": "r²SCAN+rVV10, with Löwdin's projections of the states", "program": "our DFT code", "known_error": "In our tests on 61 crystals, our DFT code and VASP agreed within 0.05 eV on a centre and 1 point on a share nine times in ten, but another choice of orbitals often changes a share by 10 to 60% of itself, and typically moves a centre by 0.1 eV, or by 0.3 for an early metal's d and 0.7 for a metal's p."}, "notes": ["Our DFT code projects the states on free atoms' orbitals, made orthogonal by Löwdin's method, and our own script averages over energy, so counts and shares are approximate.", "A shell's centre is the mean energy of the middle 80% of its filled states, over all its element's atoms, and its marks are the means around their 10% and 90% points. Its count includes its share of the bonds, so a formally empty shell has one too.", "Energies are from the valence-band top, and states are counted down to −17 eV. A shell may have gaps between its marks, so its centre is a mean and needn't be a level. Weight in a distant band can pull a mark far out, and the centre too.", "The shares of the highest filled and the lowest empty state are means over any states that are degenerate with them. Those within 0.3 eV can differ, since a flatter band nearby can outweigh that state.", "These states are calculated without spin–orbit coupling, which would split Se 4p.", "The remaining notes are on the crystal's structure and ground state.", "The gap in r²SCAN+rVV10 is typically 20 to 30% too narrow, by our tests."], "caution": "Some of these results are doubtful; see the notes after them.", "structure": {"cell": {"a": 10.06, "c": 4.294}, "sites": [["Mg", "6h", 0.0701, 0.417, 0.25], ["Se", "6h", 0.0892, 0.6856, 0.25]], "relaxed_in": "r²SCAN+rVV10", "starting_structure": "a calculated one from the Alexandria database"}, "values": {"filled_shells": {"Se 4p": {"electrons_per_atom": 5.4, "centre_eV": -1.2, "lower_mark_eV": -2.8, "upper_mark_eV": -0.2}}, "shares_within_0.3_eV_of_the_valence_band_top_percent": {"Se 4p": 98, "the rest": 2}, "shares_within_0.3_eV_of_the_conduction_band_bottom_percent": {"Se 4p": 5, "the rest": 95}, "shares_of_the_highest_filled_state_percent": {"Se 4p": 99, "the rest": 1}, "shares_of_the_lowest_empty_state_percent": {"Se 4p": 2, "the rest": 98}}, "ground_state": {"method": "r²SCAN+rVV10", "program": "our DFT code", "energy_above_hull_meV_per_atom": 120, "magnetic_order": "none"}, "notes_on_the_results": {"notes": ["The rest of the states lies in shells that aren't named, such as most elements' outer s, or in no orbital, as between the atoms. At the conduction-band bottom it is so large that the named shells are a poor description. Most metals' empty p shells aren't projected on, so their neighbours' counts and shares take in part of that weight.", "The remaining notes are on the crystal's structure and ground state.", "The crystal lies 120 meV per atom above another structure of this formula, a measured one (COD 9008673) in space group Fm-3m."]}, "run_times": {"this_property": ["Our DFT code, r²SCAN+rVV10 single point with density of states (12 atoms, 54 k-points, 637-point k-mesh for the density of states): 17 s on 16 vCPUs (AMD EPYC)."]}}